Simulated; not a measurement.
{"formula": "CaPtGaSn", "space_group": "C2/m", "property": "plasma frequency and Fermi velocity", "method": {"name": "r²SCAN", "program": "The DFT code and BoltzTraP2 26.3.1", "known_error": "In our tests on 28 metals, its plasma frequencies missed the measured ones by 13% in the median and were mostly too high, most of all in the magnets Fe and FeSn, at 1.7 and 2.6 times the measured."}, "notes": ["BoltzTraP2 interpolated the bands from 845 irreducible k-points. The sums over the Fermi surface are at 300 K, without spin–orbit coupling. The plasma frequency is Drude's, unscreened. All electrons are taken to have one mean free path λ, which isn't calculated. Correlations that make electrons heavier are left out."], "structure": {"cell": {"a": 10.66, "b": 4.347, "c": 7.2, "beta": 90.43}, "sites": [["Ca", "4i", 0.0728, 0, 0.2744], ["Pt", "4i", 0.209, 0, 0.7347], ["Ga", "4i", 0.3557, 0, 0.4486], ["Sn", "4i", 0.3604, 0, 0.0505]], "relaxed_in": "r²SCAN", "starting_structure": "a calculated one from the Open Quantum Materials Database"}, "values": {"plasma_frequency_eV": 4.43, "rms_fermi_velocity_1e5_m_per_s": 7.35, "resistivity_times_mean_free_path_1e-16_ohm_m2": 19.6, "lowest_plasma_frequency_eV": 3.89, "highest_plasma_frequency_eV": 5.18, "resistivity_times_mean_free_path_along_best_axis_1e-16_ohm_m2": 14.7, "resistivity_times_mean_free_path_along_worst_axis_1e-16_ohm_m2": 24.4}, "ground_state": {"method": "r²SCAN", "program": "dft", "energy_above_hull_meV_per_atom": 10, "magnetic_order": "none"}, "notes_on_the_results": {"notes": ["The plasma frequency is 5.18 eV along b, 4.11 at 2° from [10−1] and 3.89 at 19° from [101], with a root mean square of 4.43. On their own k-mesh, these sums have 0.29 states per eV and atom at the Fermi level.", "The resistivity times λ is 14.7 × 10⁻¹⁶ Ω m² along b, 22.8 at 20° from a and 24.4 at 20° from the normal to the ab plane, with a harmonic mean of 19.6.", "The remaining notes are on the crystal's structure and ground state.", "The crystal lies 10 meV per atom above another structure of this formula, one from OQMD in space group Cmc2_1."]}, "run_times": {"this_property": ["r²SCAN single point with band energies, 5 runs (8 atoms, 288 k-points): from 13 s (bands at 148 k-points) to 21 s (bands at 845 k-points) on 16 vCPUs (AMD EPYC), summing to 77 s.", "BoltzTraP2, band interpolation and Boltzmann transport, 3 runs (8 atoms, 5 bands): from 7 s (148 irreducible k-points) to 13 s (845 irreducible k-points) on 4 vCPUs (AMD EPYC), summing to 30 s.", "Together these used 23 vCPU-minutes."]}}